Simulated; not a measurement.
{"formula": "BaLaMnH6", "space_group": "F-43m", "property": "Bader charges", "method": {"name": "r²SCAN, with Bader's analysis of the density", "program": "our DFT code", "known_error": "In our tests on over 100 crystals, our DFT code's and VASP's mean charges of an element differed by 0.01 e in the median, and by about 0.3 e at most, in perchlorates, where our DFT code's match a calculation with all the electrons."}, "notes": ["A Bader charge is not an oxidation state: in a salt it's usually smaller, and in an alloy it also counts how the atoms share the space.", "Our own script averages the atoms' charges, and gives any maximum of the density on a bond between two like atoms of a non-metal or metalloid to those atoms."], "values": {"mean_charges_e": {"Ba": 1.34, "La": 1.8, "Mn": 0.47, "H": -0.6}, "mean_basin_volumes_Å3": {"Ba": 23.3, "La": 22.1, "Mn": 11.6, "H": 8.7}}, "structure": {"cell": {"a": 7.58}, "sites": [["Ba", "4a", 0, 0, 0], ["La", "4b", 0.5, 0.5, 0.5], ["Mn", "4c", 0.25, 0.25, 0.25], ["H", "24g", 0.0266, 0.25, 0.25]], "relaxed_in": "r²SCAN", "starting_structure": "a calculated one, made by putting other elements into a structure from the Materials Project or the Crystallography Open Database and relaxing it with the learned potential PET-OMat"}, "ground_state": {"method": "r²SCAN", "program": "our DFT code", "energy_above_hull_meV_per_atom": 48, "magnetic_order": "none"}, "notes_on_the_results": {"notes": ["The remaining notes are on the crystal's structure and ground state.", "At its size, the gap in r²SCAN is typically 20 to 40% too narrow, by our tests, and can be under half the real one."]}, "run_times": {"this_property": ["Our DFT code, r²SCAN single point with Bader charges (9 atoms, 7×7×7 k-mesh): 12 s on 4 vCPUs (Intel Xeon)."]}}